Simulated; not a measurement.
{"material": "amorphous SiO₂/largely crystalline HfO₂ with an oxide layer of 50% Ge and 50% Ti", "family": "dipole layers between amorphous silica and largely crystalline hafnia", "design": {"dopant": "Ge", "codopant": "Ti", "share": 50}, "added_cations_1e14_per_cm2": {"Ge": 3.63, "Ti": 3.63}, "method": "Learned potentials made this structure. NEP89 quenched the two films, and PET-MAD relaxed them, and then, with every mass set to 25 u, melted the middle of the stack at 5000 K, held it at 3200 K for 4.5 ps, cooled it to 1400 K in 9 ps and then to 100 K, and relaxed it. r²SCAN at 500 eV (PAW, Γ point, dipole correction) then relaxed it for up to 12 steps, towards 0.12 eV/Å. Atoms tagged 0 stayed where the potentials put them, and those tagged 2 moved as one body. The undoped stacks' and crystalline oxides' values were calculated beforehand in the DFT code, with the same PAW files. A threshold shift is the vacuum step of a blank, which is the same stack with a layer of HfO₂, less this stack's.", "check_against_measurements": "This method missed its check: for six elements, differences between mean shifts were 0.32 V off, where 0.25 was allowed and predicting no change gives 0.44. That supports a large change's direction, and not its size. The other quantities are unchecked. No measured shift was compared for Ge. Measured with Ti alone, in other stacks: about +0.25 V for 1 nm of its oxide (Maeng et al., Applied Physics Letters 96, 082905, 2010).", "limits": "There is no silicon channel, gate metal or fixed charge, and the layer was put at the interface by hand. The potentials have no explicit long-range electrostatics. PET-MAD's energies favour large dipoles more than r²SCAN's do, so it probably exaggerates differences between layers. The slab's free faces can set its gap. The melt's height is fixed by an assumed volume for each oxide, which the added thickness mostly repeats.", "note": "This is one small glass. Its step scatters from glass to glass by 0.6 to 1.2 V, depending on the layer, so only the mean of many is a prediction. A state's shares are as the DFT code divides it among the atoms, and another division would give other shares.", "zero_of_the_shifts": "The blank only adds HfO₂ to HfO₂, which should shift nothing, yet its vacuum step lies 0.26 ± 0.05 V from that of the stack with no layer, for an unknown cause. So the zero of these shifts is unsure by about that much, and those from the blank were mostly more negative than the measured ones. This layer's mean shift is negative from the blank and positive from the stack with no layer, so the calculation doesn't show which way it moves a threshold.", "threshold_shift_of_all_cells_V": {"mean": -0.12, "standard_error": 0.07, "cells": 124, "mean_from_the_stack_with_no_layer": 0.134}, "r2SCAN": {"vacuum_step_hafnia_less_silica_eV": -0.715, "slab_gap_eV": 2.033, "highest_filled_state_shares": {"O": 0.95, "Si": 0.0, "Hf": 0.05, "Ti": 0.0, "Ge": 0.0}, "lowest_empty_state_shares": {"O": 0.21, "Si": 0.02, "Hf": 0.0, "Ti": 0.77, "Ge": 0.0}, "threshold_shift_V": -0.713, "largest_force_left_eV_per_angstrom": 0.362, "dopants": {"Ge": {"effective_coordination_number": 3.95, "oxygen_bond_angstrom": 1.756, "share_of_its_oxygens_on_Si": 0.33, "share_of_its_oxygens_on_Hf": 0.4}, "Ti": {"effective_coordination_number": 4.35, "oxygen_bond_angstrom": 1.884, "share_of_its_oxygens_on_Si": 0.41, "share_of_its_oxygens_on_Hf": 0.35}}, "Si_O_Si_bridges": 42, "oxygens_on_one_Si": 12, "O_O_bonds": 0}, "structure_from_the_learned_potentials": {"cell_angstrom": [10.5, 10.5, 29.0], "elements": "O Si Si Si O O O Si O O O Si Si O Si O Si Si Si O Si O O Si O O O Si Si O O O O O Si O O Si O O Si O O O O Si O O Si O O O O Si O Si O O O Si Si O O Si O O O O O O O O O O O O O O O Hf O O O Hf O O O Hf O O Hf O Hf O O O O Hf O O O Hf O O Hf O O Hf Hf Hf O O O Hf O Hf O O O O O Hf Hf Hf Hf O O O Hf Hf O O Hf O O O Hf Hf Hf O Hf O O O Ti Ti Ti O Ge O O O O O Ge O O O O O O O O Ge O O Ge Ti", "tags": "001111000001101110010001101001100011101001111100110101001111100011011110122121111112121212212111211222211221211221212212121221111222122211212221111111111111111111111111", "positions_angstrom": [[3.377, 3.662, 5.892], [4.443, 4.417, 6.876], [7.269, 6.719, 9.022], [6.651, 2.998, 11.519], [5.317, 9.139, 12.985], [9.696, 9.754, 14.997], [4.053, 10.207, 8.34], [3.452, 9.07, 7.338], [10.32, 10.194, 5.705], [0.429, 7.787, 6.988], [9.6, 4.135, 7.203], [3.927, 9.774, 12.346], [4.987, 0.207, 9.508], [0.727, 4.237, 5.248], [6.713, 2.159, 14.354], [5.01, 1.774, 9.252], [9.66, 7.641, 10.713], [1.226, 7.245, 8.337], [0.24, 4.218, 8.322], [2.634, 8.81, 12.148], [5.361, 7.169, 6.82], [0.87, 9.965, 8.16], [9.397, 2.346, 5.214], [9.118, 0.729, 15.292], [0.784, 1.273, 10.038], [4.699, 8.564, 6.433], [7.462, 1.831, 10.721], [9.644, 3.925, 5.616], [10.428, 0.563, 8.835], [8.918, 8.524, 17.489], [9.089, 0.026, 9.568], [4.219, 6.012, 6.753], [7.773, 5.666, 7.848], [6.551, 6.678, 5.828], [1.217, 2.737, 10.631], [5.326, 3.642, 10.839], [0.109, 3.707, 9.856], [0.819, 9.331, 6.66], [6.112, 2.258, 12.885], [2.749, 7.837, 8.175], [1.814, 3.294, 6.094], [8.484, 7.725, 9.518], [2.493, 10.057, 15.611], [7.468, 8.447, 14.742], [6.309, 6.163, 13.063], [2.306, 0.571, 14.335], [6.019, 4.172, 6.483], [0.948, 5.666, 8.433], [7.731, 0.253, 10.395], [6.514, 10.177, 9.494], [9.992, 1.498, 7.582], [2.164, 2.126, 14.721], [1.41, 1.772, 5.684], [4.27, 3.111, 9.717], [2.364, 9.515, 6.209], [7.235, 5.285, 6.338], [5.605, 2.156, 15.577], [7.663, 4.187, 11.919], [0.51, 7.61, 9.777], [1.102, 8.965, 12.776], [7.385, 5.806, 11.868], [4.112, 3.984, 8.4], [5.928, 7.349, 8.348], [10.37, 1.303, 6.0], [6.731, 6.052, 10.392], [10.311, 8.707, 11.813], [1.483, 3.366, 7.692], [7.77, 9.902, 11.804], [4.333, 10.367, 10.924], [1.826, 6.58, 16.128], [2.785, 2.95, 10.278], [8.346, 4.826, 5.222], [7.674, 0.792, 14.31], [3.371, 5.295, 21.968], [10.37, 0.044, 21.965], [8.614, 1.424, 20.03], [6.869, 7.822, 21.778], [6.672, 1.358, 18.32], [9.551, 3.616, 17.699], [3.362, 8.017, 19.691], [5.068, 6.634, 20.077], [1.594, 1.481, 20.098], [5.056, 9.198, 20.096], [10.37, 3.821, 23.354], [1.791, 9.251, 19.953], [8.619, 2.527, 23.725], [9.498, 6.728, 15.395], [1.62, 1.158, 22.248], [8.502, 9.071, 20.014], [5.119, 7.78, 23.733], [3.371, 3.819, 23.35], [10.034, 2.045, 15.052], [5.122, 1.156, 22.248], [5.162, 3.975, 19.821], [1.729, 6.68, 19.949], [10.322, 10.171, 18.825], [3.369, 2.568, 21.764], [8.322, 10.46, 18.493], [5.065, 1.484, 20.209], [1.624, 4.967, 23.784], [3.37, 0.041, 21.962], [8.62, 6.413, 22.265], [1.619, 2.527, 23.718], [6.886, 6.492, 18.205], [1.773, 5.518, 18.016], [8.62, 10.224, 23.782], [10.371, 5.297, 21.972], [6.837, 7.979, 19.67], [10.369, 9.076, 23.36], [1.75, 0.06, 18.372], [6.603, 9.352, 18.151], [5.12, 2.526, 23.72], [10.363, 2.572, 21.766], [8.613, 5.391, 18.523], [5.121, 4.966, 23.783], [10.387, 8.164, 19.47], [10.361, 7.824, 21.779], [8.617, 7.781, 23.74], [0.696, 1.76, 17.716], [6.869, 2.57, 21.765], [8.57, 3.96, 19.916], [8.62, 1.16, 22.25], [6.838, 2.77, 19.706], [5.122, 6.408, 22.261], [6.872, 3.819, 23.353], [8.623, 6.644, 20.116], [4.083, 7.405, 15.032], [1.221, 4.212, 16.191], [5.084, 0.131, 18.673], [3.37, 9.075, 23.357], [6.872, 5.295, 21.97], [1.621, 10.222, 23.778], [10.357, 2.659, 19.569], [5.119, 10.222, 23.779], [1.617, 7.78, 23.732], [8.622, 4.968, 23.786], [5.083, 5.441, 18.397], [3.28, 2.858, 19.598], [6.87, 9.074, 23.359], [1.383, 3.977, 19.436], [1.62, 6.41, 22.262], [6.871, 0.042, 21.965], [3.368, 7.82, 21.776], [10.358, 6.314, 18.232], [2.727, 8.348, 16.43], [1.916, 3.767, 13.808], [4.798, 5.991, 14.336], [7.543, 3.472, 14.907], [8.931, 8.335, 15.793], [3.437, 1.371, 18.253], [3.628, 0.466, 13.386], [1.093, 7.921, 14.004], [1.256, 3.022, 12.23], [3.442, 4.244, 18.054], [0.643, 6.452, 14.839], [3.479, 4.768, 13.798], [0.666, 5.11, 13.76], [8.585, 0.863, 16.75], [1.288, 8.611, 17.488], [3.607, 9.329, 17.914], [6.796, 4.001, 17.836], [3.504, 6.796, 17.963], [8.856, 6.603, 11.771], [0.154, 2.901, 16.5], [1.102, 10.489, 13.367], [5.373, 5.151, 15.997], [6.322, 3.688, 16.193], [6.996, 9.521, 13.402]]}, "structure_after_r2SCAN": {"cell_angstrom": [10.5, 10.5, 29.0], "elements": "O Si Si Si O O O Si O O O Si Si O Si O Si Si Si O Si O O Si O O O Si Si O O O O O Si O O Si O O Si O O O O Si O O Si O O O O Si O Si O O O Si Si O O Si O O O O O O O O O O O O O O O Hf O O O Hf O O O Hf O O Hf O Hf O O O O Hf O O O Hf O O Hf O O Hf Hf Hf O O O Hf O Hf O O O O O Hf Hf Hf Hf O O O Hf Hf O O Hf O O O Hf Hf Hf O Hf O O O Ti Ti Ti O Ge O O O O O Ge O O O O O O O O Ge O O Ge Ti", "tags": "001111000001101110010001101001100011101001111100110101001111100011011110122121111112121212212111211222211221211221212212121221111222122211212221111111111111111111111111", "positions_angstrom": [[3.377, 3.662, 5.892], [4.443, 4.417, 6.876], [7.263, 6.708, 9.014], [6.644, 2.939, 11.401], [5.309, 8.914, 12.642], [9.489, 9.585, 14.59], [4.053, 10.207, 8.34], [3.452, 9.07, 7.338], [10.32, 10.194, 5.705], [0.429, 7.787, 6.988], [9.6, 4.135, 7.203], [3.883, 9.642, 12.282], [4.92, 0.217, 9.552], [0.727, 4.237, 5.248], [6.521, 1.989, 14.152], [4.975, 1.772, 9.25], [9.649, 7.569, 10.708], [1.226, 7.245, 8.337], [0.24, 4.218, 8.322], [2.596, 8.684, 12.028], [5.361, 7.169, 6.82], [0.87, 9.965, 8.16], [9.397, 2.346, 5.214], [8.974, 0.569, 14.943], [0.782, 1.258, 10.02], [4.699, 8.564, 6.433], [7.497, 1.796, 10.616], [9.644, 3.925, 5.616], [10.428, 0.563, 8.835], [8.804, 8.391, 17.164], [9.071, -0.019, 9.496], [4.219, 6.012, 6.753], [7.773, 5.666, 7.848], [6.551, 6.678, 5.828], [1.184, 2.723, 10.611], [5.348, 3.669, 10.76], [0.081, 3.691, 9.837], [0.819, 9.331, 6.66], [5.992, 2.117, 12.664], [2.749, 7.837, 8.175], [1.814, 3.294, 6.094], [8.467, 7.71, 9.526], [2.122, 10.148, 15.659], [7.303, 8.224, 14.551], [6.288, 6.07, 12.964], [2.268, 0.513, 14.283], [6.019, 4.172, 6.483], [0.948, 5.666, 8.433], [7.725, 0.204, 10.341], [6.428, 10.137, 9.557], [9.992, 1.498, 7.582], [2.241, 2.088, 14.488], [1.41, 1.772, 5.684], [4.24, 3.116, 9.714], [2.364, 9.515, 6.209], [7.235, 5.285, 6.338], [5.38, 2.07, 15.328], [7.665, 4.096, 11.858], [0.488, 7.613, 9.76], [1.12, 8.894, 12.75], [7.381, 5.706, 11.804], [4.112, 3.984, 8.4], [5.928, 7.349, 8.348], [10.37, 1.303, 6.0], [6.726, 5.986, 10.344], [10.304, 8.554, 11.87], [1.483, 3.366, 7.692], [7.841, 9.828, 11.723], [4.168, 10.483, 10.95], [1.739, 6.321, 15.909], [2.761, 2.981, 10.302], [8.346, 4.826, 5.222], [7.434, 0.6, 14.131], [3.202, 5.189, 21.6], [10.201, -0.062, 21.597], [8.452, 1.318, 19.656], [6.701, 7.716, 21.41], [6.53, 1.254, 17.927], [9.424, 3.56, 17.272], [3.234, 7.981, 19.354], [4.927, 6.544, 19.73], [1.432, 1.386, 19.704], [4.915, 9.12, 19.742], [10.202, 3.715, 22.986], [1.625, 9.166, 19.531], [8.45, 2.421, 23.358], [9.447, 6.589, 15.024], [1.451, 1.052, 21.88], [8.375, 8.98, 19.648], [4.951, 7.674, 23.366], [3.202, 3.713, 22.983], [9.892, 1.848, 14.603], [4.953, 1.05, 21.88], [4.996, 3.858, 19.465], [1.605, 6.583, 19.641], [10.187, 10.132, 18.391], [3.2, 2.462, 21.397], [8.162, 10.359, 18.146], [4.916, 1.372, 19.828], [1.455, 4.861, 23.417], [3.201, -0.065, 21.594], [8.452, 6.307, 21.897], [1.451, 2.421, 23.351], [6.722, 6.381, 17.843], [1.614, 5.492, 17.879], [8.452, 10.118, 23.414], [10.202, 5.191, 21.605], [6.7, 7.86, 19.311], [10.201, 8.97, 22.993], [1.604, -0.021, 17.858], [6.466, 9.233, 17.794], [4.952, 2.42, 23.352], [10.194, 2.466, 21.399], [8.448, 5.288, 18.182], [4.952, 4.86, 23.416], [10.248, 8.127, 19.101], [10.193, 7.718, 21.411], [8.449, 7.675, 23.372], [0.626, 1.761, 17.283], [6.7, 2.464, 21.398], [8.425, 3.836, 19.537], [8.451, 1.054, 21.883], [6.683, 2.65, 19.348], [4.954, 6.302, 21.894], [6.703, 3.713, 22.985], [8.415, 6.534, 19.761], [3.955, 7.364, 14.802], [0.898, 4.067, 15.396], [4.935, 0.02, 18.29], [3.202, 8.969, 22.989], [6.704, 5.189, 21.602], [1.453, 10.116, 23.411], [10.215, 2.532, 19.185], [4.95, 10.116, 23.412], [1.449, 7.674, 23.364], [8.453, 4.862, 23.418], [4.915, 5.339, 18.079], [3.115, 2.732, 19.242], [6.702, 8.968, 22.992], [1.2, 3.884, 19.147], [1.452, 6.304, 21.894], [6.702, -0.064, 21.597], [3.199, 7.714, 21.409], [10.196, 6.21, 17.934], [2.53, 8.151, 16.119], [1.849, 3.764, 13.668], [4.711, 5.942, 14.108], [7.402, 3.279, 14.682], [8.833, 8.156, 15.478], [3.296, 1.265, 17.887], [3.685, 0.098, 13.568], [1.191, 7.964, 14.095], [1.115, 2.918, 12.194], [3.232, 4.163, 17.733], [0.62, 6.32, 14.559], [3.483, 4.699, 13.593], [0.832, 5.299, 13.221], [8.578, 0.772, 16.437], [1.118, 8.375, 17.192], [3.471, 9.204, 17.545], [6.652, 3.887, 17.531], [3.37, 6.722, 17.672], [8.842, 6.504, 11.72], [-0.072, 2.784, 16.041], [1.146, 10.446, 13.219], [5.248, 5.074, 15.742], [6.15, 3.587, 15.909], [6.931, 9.332, 13.21]]}, "run_times": ["melt and quench of 2 cells with the learned potential PET-MAD, 64 runs (168 atoms): 2,103 to 5,665 s each on 4 vCPUs (AMD EPYC, Intel Xeon).", "r²SCAN relaxation, 126 runs (168 atoms): 106 to 608 s each on 16 vCPUs (AMD EPYC, Intel Xeon).", "HSE06 single point, 4 runs (168 atoms): 455 to 755 s each on 16 vCPUs (AMD EPYC)."]}